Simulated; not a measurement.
{"formula": "Mg3AsN", "space_group": "R-3c", "property": "band gap", "method": {"name": "HSE06, without phonons or spin–orbit coupling, but for the values that name the coupling", "program": "dft", "known_error": "In our tests on 150 semiconductors to which it gave 1 to 4 eV, HSE06 missed the measured gap by 0.3 eV on average, and was up to about 1 eV too narrow in ionic ones."}, "values": {"band_gap_eV": 2.28, "gap_type": "direct", "valence_top_at": "Γ", "conduction_bottom_at": "Γ", "least_direct_gap_eV": 2.28, "band_gap_with_spin_orbit_eV": 2.23}, "structure": {"cell": {"a": 5.955, "c": 14.539}, "sites": [["Mg", "18e", 0.4728, 0, 0.25], ["As", "6a", 0, 0, 0.25], ["N", "6b", 0, 0, 0]], "relaxed_in": "r²SCAN", "starting_structure": "a calculated one from the Alexandria database"}, "ground_state": {"method": "r²SCAN", "program": "dft", "energy_above_hull_meV_per_atom": 0, "band_gap_eV": 2.05, "magnetic_order": "none"}, "notes_on_the_results": {"notes": ["The gap with spin–orbit coupling is HSE06's, less the 0.05 eV that the coupling takes from the gap in r²SCAN on this structure."]}, "run_times": {"this_property": ["HSE06 single point with band energies (10 atoms, 4×4×4 k-mesh, bands at 2 k-points): 19 s on 16 vCPUs (AMD EPYC).", "r²SCAN+SOC single point with band energies (10 atoms, 4×4×4 k-mesh, with a search for the band edges over many further k-points): 6 s on 16 vCPUs (AMD EPYC).", "Together these used 6.7 vCPU-minutes.", "Of these, the runs added for a study of the band edges with spin–orbit coupling (methods run: r²SCAN+SOC) used 96 vCPU-seconds.", "A calculation may also rest on runs that weren't added for it."]}}